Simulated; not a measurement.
{"formula": "PbIn2O5", "space_group": "Cmcm", "property": "Bader charges", "method": {"name": "r²SCAN, with Bader's analysis of the density", "program": "our DFT code", "known_error": "In our tests on over 100 crystals, our DFT code's and VASP's mean charges of an element differed by 0.01 e in the median, and by about 0.3 e at most, in perchlorates, where our DFT code's match a calculation with all the electrons."}, "notes": ["A Bader charge is not an oxidation state: in a salt it's usually smaller, and in an alloy it also counts how the atoms share the space.", "Our own script averages the atoms' charges, and gives any maximum of the density on a bond between two like atoms of a non-metal or metalloid to those atoms.", "The values leave out spin–orbit coupling.", "The remaining notes are on the crystal's structure and ground state.", "The gap of an oxide of Zn, Cd, In or tetravalent Sn in r²SCAN is often half the real one."], "structure": {"cell": {"a": 4.089, "b": 10.869, "c": 10.762}, "sites": [["Pb", "4c", 0, 0.1829, 0.25], ["In", "8f", 0, 0.1392, 0.5644], ["O", "4c", 0, 0.7628, 0.25], ["O", "8f", 0, 0.0476, 0.112], ["O", "8f", 0, 0.3002, 0.0773]], "relaxed_in": "r²SCAN", "starting_structure": "a calculated one from the Alexandria database"}, "values": {"mean_charges_e": {"Pb": 2.15, "In": 1.99, "O": -1.22}, "mean_basin_volumes_Å3": {"Pb": 15.1, "In": 12.6, "O": 15.6}}, "ground_state": {"method": "r²SCAN", "program": "our DFT code", "energy_above_hull_meV_per_atom": 43, "magnetic_order": "none"}, "run_times": {"this_property": ["Our DFT code, r²SCAN single point with Bader charges (16 atoms, 180 k-points): 26 s on 4 vCPUs (Intel Xeon)."]}}